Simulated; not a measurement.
{"fragment": "N", "formula": "N", "face": "Al₃Sc(111)", "about": "Part of a network of reactions for the thermal atomic layer deposition of Al3Sc on itself. The slab was cut from the crystal at rev-vdW-DF2's lattice (a = 4.094 Å), and is 7.3 Å thick, with its lowest 50% of atoms held and Al and Sc outermost. In rev-vdW-DF2 it had the lowest surface energy of 9 endings of 5 low-index faces that aren't polar, each in its smallest cell, at chemical potentials midway between those of the film's equilibria with its two neighbouring solids. In rev-vdW-DF2's tests of this slab with Cl, CO and an adatom, a finer k-mesh than the energies' moved an energy of adsorption by up to 0.03 eV (2.3%), a wider cell (where the site was the same) by 0.04 eV (2.8%), and more held layers by 0.11 eV (7.6%), where the percentages are of those energies' mean size.", "method": "Plane-wave PAW DFT. rev-vdW-DF2 made the structures and vibrations, from starts that learned potentials proposed, and r²SCAN+rVV10, optB88-vdW and RPBE are single points on those structures. optB88-vdW is close kin to rev-vdW-DF2, so their agreement shows little, and RPBE has no dispersion, so it binds large fragments too weakly. A star marks what is adsorbed. Each fragment is alone in its cell on a clean face, where a film that grows is crowded and rough. Energies are electronic, with no zero-point energy unless they say so. The slab is Al48Sc16, with its lowest 32 atoms held, in a cell of 1.16 nm² by 22.5 Å, with a dipole correction. Its k-mesh is 2×2 shifted for structures and 3×3 shifted for energies, which are extrapolated from a Gaussian smearing of 0.2 eV. Each energy had a search for lower electronic states. rev-vdW-DF2's also tested for a magnet, and the other methods have spin only where it found one. Free molecules and solids were relaxed in rev-vdW-DF2 too, in cells and meshes of their own, and each method has one cutoff for them and the slab. Atoms count as bonded within 1.22 times the sum of their covalent radii plus 0.1 Å, and hollows of different stacking aren't told apart. Wavenumbers are with the slab held still, so by the reduced mass the stretch of a bond to one of its atoms is too low, by up to about half where that atom is much the lighter.", "search": "The learned potential PET-MAD relaxed 32 starts, which were made by docking it at random sites. Another learned potential relaxed 48 more starts. DFT relaxed 3 of the proposed structures.", "known_errors": ["Against 9 binding energies of H, O and small molecules on Ru, Rh and Ir, derived from measurements, the mean absolute error was 0.33 eV (29% of the mean size) in rev-vdW-DF2, 0.49 (43%) in r²SCAN+rVV10, 0.33 (29%) in optB88-vdW and 0.29 (25%) in RPBE. In rev-vdW-DF2, all of them were too strong. RPBE's error is mostly that of NH₃ and two alkanes, which it binds too weakly or not at all. In rev-vdW-DF2, 7 differences between them of over 0.2 eV (0.61 on average) were 25% off, and 100% had the right sign. So rev-vdW-DF2 missed our pass mark (0.2 eV and 25%, with differences under 50% off and 85% right in sign). Trends between faces are barely tested. No measured case had a halogen, a precursor or a large ligand, or was on Mo or a compound.", "A random 75 early fragments were searched again, about three times as hard and from another seed. In rev-vdW-DF2 that found a state over 0.1 eV lower (3% of a mean formation energy) in 6 of them, by at most 0.8 eV. The larger ones among them had had about 50 to 65 starts on PET-MAD, where later ones have 112."], "formation_energy_eV": {"reaction": "NH3(g) → N* + 1.5 H2(g)", "rev-vdW-DF2": -0.36, "r²SCAN+rVV10": -0.25, "optB88-vdW": -0.56, "RPBE": 0.1, "range": "0.66 eV, 208% of their mean size (0.31 eV without RPBE)", "signs": "differ, but only by RPBE's"}, "in_rev-vdW-DF2": {"bonded": "N to 2 Al and 1 Sc", "bonds_to_the_slab_Å": {"N1–Al(s)": [1.83, 1.83], "N1–Sc(s)": [1.98]}, "bader_charge_e": -2.1, "work_function_eV": {"clean": 4.43, "with_it": 4.52}, "d_band_centre_of_the_bonded_atoms_when_clean_eV": 1.95, "largest_move_of_a_slab_atom_Å": 0.32, "wavenumbers_cm-1": "381 546 610", "poses_and_their_eV_above_it_on_the_structures_mesh": [["N to 2 Al and 1 Sc", 0.0], ["N to 3 Al and 1 Sc", 0.13]], "structure_Å": "N1 0.00 0.00 0.86; Sc(s) 1.50 -0.87 -0.08; Al(s) -1.48 -0.90 0.26; Al(s) 0.04 1.73 0.26"}, "run_times": ["a search for a fragment's poses with the learned potential PET-MAD (65 atoms): 46 s on 16 vCPUs (Intel Xeon).", "relaxations with a learned potential, and not DFT (65 atoms): 3 s on one shared H100.", "rev-vdW-DF2 relaxation of a slab, 4 runs (64 to 65 atoms): 17 to 56 s each on 16 vCPUs (AMD EPYC).", "rev-vdW-DF2 single point on a slab, with a search for lower electronic states, 3 runs (64 to 65 atoms): 12 to 229 s each on 16 vCPUs (AMD EPYC).", "r²SCAN+rVV10 single point on a slab, with a search for lower electronic states, 2 runs (64 to 65 atoms): 69 to 82 s each on 16 vCPUs (AMD EPYC).", "optB88-vdW single point on a slab, with a search for lower electronic states, 2 runs (64 to 65 atoms): 29 to 49 s each on 16 vCPUs (AMD EPYC, Intel Xeon).", "RPBE single point on a slab, with a search for lower electronic states, 2 runs (64 to 65 atoms): 25 to 27 s each on 16 vCPUs (AMD EPYC).", "rev-vdW-DF2 force constants of an adsorbate by finite differences in the DFT code (65 atoms): 71 s on 16 vCPUs (AMD EPYC)."]}